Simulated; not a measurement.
{"formula": "Fe13Ti7O30", "space_group": "P1", "property": "magnetic ground state among collinear orders", "method": {"name": "r²SCAN+U (U = 2.5 eV on Fe and 1.4 eV on Ti)", "program": "dft", "known_error": "On oxides and halides with a U in our tests, it told rightly whether a magnet has a net moment or is an antiferromagnet in 158 of 184, missed measured ordered moments by 0.3 μB on average, and gave an order to 10 of 11 that really have none. Its competing phases and elements may have used any of our builds. Put on one zero, their energies agreed within 0.13 meV per atom in nine of ten, but about one magnetic run in fifty ended in another state."}, "notes": ["The moments are spins alone, and a site's is that within a sphere whose radius is about 0.4 of its atom's shortest bond.", "A label such as Fe1 counts that element's sites, in the structure's order.", "In our tests on oxides, the gap in r²SCAN with a U missed measured ones by 0.5 eV on average, and was about as often too wide as too narrow."], "caution": "Some of these results are doubtful; see the notes after them.", "structure": {"cell": {"a": 5.089, "b": 5.484, "c": 21.198, "alpha": 93.97, "beta": 90.04, "gamma": 117.63}, "sites": [["Fe", "1a", 0, 0, 0], ["Fe", "1a", -0.0089, 0.9932, 0.1416], ["Fe", "1a", 0.0829, 0.1921, 0.4433], ["Fe", "1a", 0.0914, 0.1955, 0.3012], ["Fe", "1a", 0.2009, 0.4022, 0.7423], ["Fe", "1a", 0.2886, 0.5914, 0.0452], ["Fe", "1a", 0.3927, 0.7841, 0.3449], ["Fe", "1a", 0.5018, -0.0102, 0.6453], ["Fe", "1a", 0.5844, 0.1955, 0.9434], ["Fe", "1a", 0.7029, 0.3918, 0.2438], ["Fe", "1a", 0.7961, 0.591, 0.5459], ["Fe", "1a", 0.8987, 0.7979, 0.8411], ["Fe", "1a", 0.8966, 0.8076, 0.6983], ["Ti", "1a", 0.1991, 0.4039, 0.5994], ["Ti", "1a", 0.2995, 0.6113, 0.906], ["Ti", "1a", 0.4031, 0.8093, 0.2065], ["Ti", "1a", 0.5027, 0.0007, 0.5011], ["Ti", "1a", 0.6065, 0.2109, 0.8026], ["Ti", "1a", 0.6957, 0.4068, 0.102], ["Ti", "1a", 0.7944, 0.6049, 0.4014], ["O", "1a", -0.0063, 0.6519, 0.1794], ["O", "1a", 0.0228, 0.7517, 0.0613], ["O", "1a", 0.0325, 0.3605, 0.9576], ["O", "1a", 0.0513, 0.5001, 0.8237], ["O", "1a", 0.1472, 0.8908, 0.916], ["O", "1a", 0.16, 0.6397, 0.6837], ["O", "1a", 0.1933, 0.0484, 0.7837], ["O", "1a", 0.2096, 0.1688, 0.6619], ["O", "1a", 0.2506, 0.7553, 0.5588], ["O", "1a", 0.2573, 0.8873, 0.4265], ["O", "1a", 0.3112, 0.2709, 0.5282], ["O", "1a", 0.3669, 0.013, 0.281], ["O", "1a", 0.3954, 0.4428, 0.382], ["O", "1a", 0.4201, 0.5573, 0.2576], ["O", "1a", 0.4232, 0.161, 0.1566], ["O", "1a", 0.4603, 0.3131, 0.0293], ["O", "1a", 0.541, 0.6972, 0.124], ["O", "1a", 0.5408, 0.8167, 0.9805], ["O", "1a", 0.5531, 0.4554, 0.8786], ["O", "1a", 0.6309, 0.5631, 0.7602], ["O", "1a", 0.6323, 0.9647, 0.8565], ["O", "1a", 0.6419, 0.6734, 0.6253], ["O", "1a", 0.7323, 0.8322, 0.4822], ["O", "1a", 0.7493, 0.1104, 0.7307], ["O", "1a", 0.7968, 0.3639, 0.462], ["O", "1a", 0.7859, 0.225, 0.5826], ["O", "1a", 0.8199, 0.9497, 0.3632], ["O", "1a", 0.8357, 0.0873, 0.2165], ["O", "1a", 0.9456, 0.2443, 0.084], ["O", "1a", 0.9446, 0.5089, 0.3302]], "relaxed_in": "r²SCAN+U (U = 2.5 eV on Fe and 1.4 eV on Ti)", "starting_structure": "a calculated one from the Materials Project"}, "values": {"magnetic_order": "ferrimagnetic", "kind_of_order_is_decided_in_this_method": true, "net_moment_μB_per_formula_unit": 4.0, "magnetisation_T": 0.089, "site_moments_μB": {"Fe1": -3.36, "Fe2": -3.87, "Fe3": 3.41, "Fe4": 3.36, "Fe5": -3.89, "Fe6": 3.89, "Fe7": -3.9, "Fe8": 3.43, "Fe9": -3.39, "Fe10": 3.39, "Fe11": -3.35, "Fe12": 3.87, "Fe13": 3.82, "Ti1": 0.06, "Ti2": -0.04, "Ti3": 0.04, "Ti5": 0.05, "Ti6": -0.06, "Ti7": 0.04, "O1": -0.06, "O5": 0.08, "O7": 0.06, "O10": -0.07, "O12": -0.08, "O13": -0.04, "O15": -0.07, "O16": 0.03, "O17": 0.03, "O18": 0.08, "O19": 0.06, "O20": 0.06, "O21": 0.07, "O22": 0.14, "O27": -0.04, "O28": -0.08, "O30": -0.04}, "list_of_orders": [{"order": "the ground state's order (spins opposed in none of the Fe13–Fe8 pairs at 2.88 Å, all of the Fe4–Fe7 pairs at 2.94 Å, none of the Fe1–Fe9 pairs at 2.95 Å, none of the Fe10–Fe4 pairs at 2.96 Å, none of the Fe3–Fe4 pairs at 3.03 Å, all of the Fe11–Fe3 pairs at 3.72 Å, all of the Fe12–Fe5 pairs at 3.75 Å, all of the Fe10–Fe2 pairs at 3.76 Å and all of the Fe12–Fe9 pairs at 3.77 Å)", "energy_meV_per_magnetic_atom": -80}, {"order": "spins opposed in none of the Fe13–Fe8 pairs at 2.88 Å, all of the Fe4–Fe7 pairs at 2.94 Å, none of the Fe1–Fe9 pairs at 2.95 Å, none of the Fe10–Fe4 pairs at 2.96 Å, all of the Fe3–Fe4 pairs at 3.03 Å, all of the Fe11–Fe3 pairs at 3.72 Å, none of the Fe12–Fe5 pairs at 3.75 Å, all of the Fe10–Fe2 pairs at 3.76 Å and all of the Fe12–Fe9 pairs at 3.77 Å", "energy_meV_per_magnetic_atom": -66}, {"order": "spins opposed in none of the Fe13–Fe8 pairs at 2.88 Å, none of the Fe4–Fe7 pairs at 2.94 Å, none of the Fe1–Fe9 pairs at 2.95 Å, all of the Fe10–Fe4 pairs at 2.96 Å, none of the Fe3–Fe4 pairs at 3.03 Å, all of the Fe11–Fe3 pairs at 3.72 Å, 2/3 of the Fe12–Fe5 pairs at 3.75 Å, half of the Fe10–Fe2 pairs at 3.76 Å and half of the Fe12–Fe9 pairs at 3.77 Å", "energy_meV_per_magnetic_atom": -65}, {"order": "spins opposed in all of the Fe13–Fe8 pairs at 2.88 Å, none of the Fe4–Fe7 pairs at 2.94 Å, none of the Fe1–Fe9 pairs at 2.95 Å, none of the Fe10–Fe4 pairs at 2.96 Å, none of the Fe3–Fe4 pairs at 3.03 Å, all of the Fe11–Fe3 pairs at 3.72 Å, 2/3 of the Fe12–Fe5 pairs at 3.75 Å, half of the Fe10–Fe2 pairs at 3.76 Å and half of the Fe12–Fe9 pairs at 3.77 Å", "energy_meV_per_magnetic_atom": -59}, {"order": "parallel spins", "energy_meV_per_magnetic_atom": 0}]}, "ground_state": {"method": "r²SCAN+U", "program": "dft", "energy_above_hull_meV_per_atom": 28}, "notes_on_the_results": {"notes": ["By their coarse meshes of k-points, the list's energies can be several meV off.", "Spins are parallel out to 2.88 Å, and opposed in all of the Fe4–Fe7 pairs at 2.94 Å and in none of the Fe1–Fe9 pairs at 2.94 Å.", "This is the lowest state found from 54 collinear starts. The list's distances and energies, per Fe, are from rougher runs with fewer k-points, on the structure relaxed from parallel spins. With the two compared states relaxed and with the full k-points, this state lies 85 meV per Fe below parallel spins. The list leaves out further states, from −64 up.", "The electrons with a U may settle in several states, and this is the lowest that a search found in this cell."]}}